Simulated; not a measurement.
{"property": "capture of carriers at a defect's level", "host": "α-Al₂O₃", "formula": "Al2O3", "space_group": "R-3c", "defect": "Y on a site of Al next to a vacancy of O", "symbol": "Y_Al–v_O", "level": "(0/-1)", "series": ["Capture at the levels of Y_Al–v_O in α-Al₂O₃", "Capture at the (0/-1) level of Y_Al in α-Al₂O₃, alone and with a neighbouring defect", "Capture at the (0/-1) level of v_O in α-Al₂O₃, alone and with a neighbouring defect"], "method": "Every value is calculated by DFT, and not measured, in our plane-wave PAW DFT code. Each is under its method's name: the screened hybrid HSE06; DD-r²SCAN, which is r²SCAN with a share of 1/ε∞ = 0.322 of unscreened exact exchange; the middle-range hybrid HISS; or plain r²SCAN, whose gap is too narrow. The cell has 190 sites, on r²SCAN's lattice, with one mean-value k-point and smooth cutoffs centred on 510 eV (HSE06 and HISS) and 540 eV (DD-r²SCAN and r²SCAN). Each charge's start came from a search of many sites, shapes and spins in r²SCAN and HSE06, on an earlier build. HSE06 relaxed those starts. To find two states that a downhill path joins, one charge's structure is then given the other charge and relaxed. Each method relaxed both states at those spins, and followed each along the line through the minima, with closed shells kept unpolarised. Lower electronic states were searched for at both minima's structures, and not at the other points. The points take a looser SCF tolerance than the default, which moved a test's energy by under 0.2 meV. Where the carrier leaves its orbital on the defect, the difference of the two curves is extended as a straight line. Levels have Kumagai and Oba's correction (Phys. Rev. B 89, 195205), and count from that method's own band edges. The ions beyond the cell are added, as a second vibration that a point charge displaces, to the relaxation energies, Huang–Rhys factors, light, barriers and cross-sections. Cross-sections follow Alkauskas, Yan and Van de Walle (Phys. Rev. B 90, 075202), on each method's anharmonic curves. All take HSE06's electron–phonon coupling with the bands within 26 meV of the edge, uncorrected for the cell's charge, and a point charge's Sommerfeld factor at HSE06's harmonic mean mass. That analysis is by our own code. There is no spin–orbit coupling, dispersion term, vibrational entropy or narrowing of the gap by vibrations.", "lab_check": {"result": "This kind missed most of the marks that were set before it was compared with measurements. Only its levels passed. The figures are HSE06's, mostly for Si, Ge and GaN, and no gate oxide or silicon nitride was checked.", "levels": "Passed in HSE06 and DD-r²SCAN, and missed in the other two. 55 of 57 were found, and missed by 0.13 eV on average (10% of the gap), and by up to 0.67. DD-r²SCAN's missed by 0.13, HISS's by 0.18 and r²SCAN's by 0.28. Differences within a host missed by 0.14 eV, which is 90% of their mean size, though those over 0.2 eV had the right sign in 93% of pairs. The only three in oxides (Ga₂O₃ and ZnO) were all about 0.4 eV too shallow (34 to 71% of their depth). HSE06's gaps of GaN and AlN are 8% too narrow, and the other hybrids' 5 to 16% too wide. Oxides' gaps may be further off.", "relaxation_energies": "Missed. 20 were too large by 0.17 eV on average (53% of the measured mean), as an offset and not a factor, and the other hybrids' were larger still. In GaN about 0.07 eV of that comes from how the measured ones are defined. Changes within a host were good to 28%, and those over 0.1 eV had the right sign in 96% of pairs. Ten phonon energies were 37% too low, largely as they leave out the ions beyond the cell.", "light": "Missed. All 16 energies were too low, by 0.45 eV on average (17%; DD-r²SCAN's missed by 12% and HISS's by 11%) and by up to 1.3 in ZnO, though changes over 0.2 eV within a host all had the right sign. Ten widths in GaN were within 11% on average, but their order was unreliable.", "cross_sections": "Missed badly. 30 of 44 got a value. The 16 that release under three times their relaxation energy were off by a median factor of 10, and by up to 10⁵. The other 14 were off by a median factor of about 6,000, and by up to 10¹⁰ or more, nearly all too low, as were all 7 at attractive centres.", "barriers": "Missed. The cross-sections' own had a value for only 11, which missed by 0.02 eV on average, or as much as their size. Of the 16 classical barriers on the curves, 8 were under 0.1 eV, and the rest were 0.12 to 2.3 eV. So a high barrier or a small cross-section here doesn't show that the real capture is slow."}, "known_error": "A random sample, of 69 levels of 25 defects, was repeated in HSE06 in a cell about twice as large, at one k-point. In gaps over 2 eV the levels moved by 0.3% of the gap on average, the relaxation energies by 1.5% of their mean and the barriers by 5% of theirs. In narrower gaps those were 1.3%, 7% and 27%, the last mostly in a few cases. Cross-sections typically moved under twofold, but at worst by over 10⁵ (in Ge). By the later, fuller set of those repeats, about one in nine distances between the minima, and one in seven Huang–Rhys factors, moved by 10% or more. Searching 26 crossings in all coordinates changed their barriers by about 20% of their mean, and lowered 5 by over 0.1 eV. In a small cell, VASP's HSE06 repeated 172 sums of the two relaxation energies to 0.3% of their mean in the wider gaps, and to 0.5% in the narrower. In one more it ended in another electronic state, and was 55% higher. A barrier that rests on an extended curve is rough. Searching 61 defects again, with three times the random moves, found a lower state at 7 of their 183 stable charges (4%).", "definitions": "Q is the mass-weighted distance along the straight line from the higher charge's minimum (x = 0) to the lower's (x = 1). A charge's relaxation energy is its energy at the other's structure above its own minimum. Its phonon energy is from the cell's curvature along Q about that minimum, and its Huang–Rhys factor counts the phonons in its relaxation. A barrier on the curves is the least classical energy at which the two states meet, with the carrier at its band's edge. Tunnelling or a crossing off the line can make a real activation energy far lower, and a repulsive centre's field adds to it. Marcus's is (released − λ)²/4λ, for the mean relaxation energy λ, where the two are within twofold. A capture is inverted if it releases more than the final charge's relaxation energy. Light's energies are vertical ones, between the level and that band's edge. They're given where they lie in the gap and both charges keep the carrier on the defect, and don't show that it glows. A width is at half height, for a Gaussian. It takes one vibration along the line for all those in the cell, and so is narrower than they would give wherever soft and stiff ones both take part. A cross-section is for direct capture by many phonons alone, into one final structure, and is the coefficient over √(3kT/m), with the density-of-states mass. It leaves out capture through excited or hydrogen-like states, other vibrations, Auger capture and light, so a real one can be far larger. The carrier is taken to be in its band, though many oxides trap holes by themselves. A host's atom between the sites, with an empty site beside it, has sometimes just swung aside by about 1 Å, with its bonds whole. A small v is a vacancy.", "band_gap_eV": {"HSE06": 8.11, "DD-r²SCAN": 10.15, "HISS": 9.45, "r²SCAN": 7.15}, "level_above_valence_band_eV": {"HSE06": 6.91, "DD-r²SCAN": 7.99, "HISS": 7.65, "r²SCAN": 6.08}, "distance_between_the_minima_u½Å": {"HSE06": 1.86, "DD-r²SCAN": 1.89, "HISS": 1.88, "r²SCAN": 1.91}, "longest_move_of_an_atom_Å": {"HSE06": 0.17, "DD-r²SCAN": 0.17, "HISS": 0.17, "r²SCAN": 0.18}, "part_of_each_relaxation_energy_from_ions_beyond_the_cell_eV": 0.39, "states": [{"charge": 0, "net_spin_μB": 0, "structure_in_HSE06": "One Y lies 0.44 Å from a 6-fold site of Al, with 8 O at 2.08 to 3.01 Å. A 4-fold site of O is empty, 1.55 Å from the Y.", "relaxation_energy_eV": {"HSE06": 1.25, "DD-r²SCAN": 1.31, "HISS": 1.31, "r²SCAN": 1.23}, "phonon_energy_meV": {"HSE06": 45, "DD-r²SCAN": 46, "HISS": 47, "r²SCAN": 44}, "Huang_Rhys_factor": {"HSE06": 22.0, "DD-r²SCAN": 23.0, "HISS": 23.0, "r²SCAN": 23.0}}, {"charge": -1, "net_spin_μB": 1, "structure_in_HSE06": "One Y lies 0.44 Å from a 6-fold site of Al, with 7 O at 2.12 to 2.99 Å and 1 Al at 2.70 Å. A 4-fold site of O is empty, 1.46 Å from the Y.", "relaxation_energy_eV": {"HSE06": 1.27, "DD-r²SCAN": 1.35, "HISS": 1.35, "r²SCAN": 1.25}, "phonon_energy_meV": {"HSE06": 47, "DD-r²SCAN": 48, "HISS": 48, "r²SCAN": 45}, "Huang_Rhys_factor": {"HSE06": 22.0, "DD-r²SCAN": 24.0, "HISS": 24.0, "r²SCAN": 22.0}}], "electron_capture": {"reaction": "Y_Al–v_O(0) + e⁻ → Y_Al–v_O(-1)", "centre": "neutral", "energy_released_eV": {"HSE06": 1.2, "DD-r²SCAN": 2.16, "HISS": 1.79, "r²SCAN": 1.07}, "barrier_on_the_curves_eV": {"HSE06": 0.0, "HISS": 0.04, "r²SCAN": 0.01}, "Marcus's_barrier_eV": {"HSE06": 0.0, "DD-r²SCAN": 0.13, "HISS": 0.04, "r²SCAN": 0.01}, "emitted_light_eV": {"DD-r²SCAN": 0.81, "HISS": 0.44}, "absorbed_light_that_frees_the_carrier_eV": {"HSE06": 2.45, "DD-r²SCAN": 3.47, "HISS": 3.11, "r²SCAN": 2.31}, "direct_multiphonon_cross_section_at_300_K_cm²": {"HSE06": 1.8e-16, "DD-r²SCAN": 1.5e-17, "HISS": 9e-17, "r²SCAN": 1.6e-16}, "its_range_among_the_hybrids_in_decades": 1.1, "in_HSE06": {"coupling_eV_per_u½Å": 0.0072, "coupling_taken_at": "Y_Al–v_O(-1)", "Sommerfeld_factor_at_300_K": 1.0, "coefficient_at_300_K_cm³_per_s": 3.4e-09, "cross_section_cm²": {"150 K": 2.8e-16, "450 K": 1.3e-16}, "its_activation_energy_near_300_K_eV": -0.02}}, "hole_capture": {"reaction": "Y_Al–v_O(-1) + h⁺ → Y_Al–v_O(0)", "centre": "attractive", "energy_released_eV": {"HSE06": 6.91, "DD-r²SCAN": 7.99, "HISS": 7.65, "r²SCAN": 6.08}, "barrier_on_the_curves_eV": {"HSE06": "over 2.5", "DD-r²SCAN": "over 2.5", "HISS": "over 2.5", "r²SCAN": "over 2.5"}, "Marcus's_barrier_eV": {"HSE06": "over 2.5", "DD-r²SCAN": "over 2.5", "HISS": "over 2.5", "r²SCAN": "over 2.5"}, "emitted_light_eV": {"HSE06": 5.67, "DD-r²SCAN": 6.68, "HISS": 6.34, "r²SCAN": 4.84}, "its_width_at_0_K_eV": {"HSE06": 0.67, "DD-r²SCAN": 0.68, "HISS": 0.68, "r²SCAN": 0.66}, "absorbed_light_that_frees_the_carrier_eV": {"DD-r²SCAN": 9.34, "HISS": 9.0}, "doubts_on_the_cross_section": "In HSE06 the capture releases over three times its relaxation energy, where one vibration gives far too little, and other routes usually take over. An attractive centre often captures much faster through its hydrogen-like states.", "direct_multiphonon_cross_section_at_300_K_cm²": {"HSE06": "under 1e-24", "DD-r²SCAN": "under 1e-24", "HISS": "under 1e-24", "r²SCAN": "under 1e-24"}, "in_HSE06": {"coupling_eV_per_u½Å": 0.032, "coupling_taken_at": "Y_Al–v_O(0)", "Sommerfeld_factor_at_300_K": 15.0}}, "agreement_between_methods": {"the_level_lies": {"in the gap's upper half": "HSE06, DD-r²SCAN, HISS and r²SCAN"}, "the_lower_barrier_on_the_curves_is": {"the electron's": "HSE06, DD-r²SCAN, HISS and r²SCAN"}, "the_electron's_capture_is": {"not inverted": "HSE06 and r²SCAN", "inverted": "DD-r²SCAN and HISS"}, "the_hole's_capture_is": {"inverted": "HSE06, DD-r²SCAN, HISS and r²SCAN"}, "range_of_λ_among_the_hybrids_as_percent_of_its_mean": 6}, "atoms_in_HSE06": {"orbital_that_takes_the_carrier": "By Löwdin's projections at x = 0.5 and one k-point, which can make like atoms differ, it has 48% on Y1 (mostly d), 14% on Al3 (mostly p) and 13% on Al1 (mostly p), and 1% on the half of the atoms that is furthest from the defect.", "bonds_and_near_distances_that_change_most_Å_from_0_to_-1": ["O6–Y1 2.965 → 3.194", "Al3–Y1 2.862 → 2.704", "O8–Y1 3.133 → 3.267", "Al2–Y1 3.139 → 3.028", "O6–Al4 2.054 → 1.949", "O7–Y1 3.047 → 3.149", "O1–Y1 2.079 → 2.167", "Al1–Y1 2.944 → 2.872", "Al3–O5 1.988 → 2.050"], "shortest_distances_between_a_vacancy's_neighbours_Å": ["Al–Al 2.67 → 2.64 (2.65 in the perfect crystal)", "Al–Al 2.71 → 2.66 (2.79 in the perfect crystal)", "Al–Y 2.86 → 2.70 (2.79 in the perfect crystal)", "Al–Y 2.94 → 2.87 (3.22 in the perfect crystal)", "Al–Y 3.14 → 3.03 (3.50 in the perfect crystal)", "Al–Al 3.55 → 3.55 (3.50 in the perfect crystal)"], "columns": "atom | place at x = 0, in Å from the defect's middle | move to x = 1, in Å | moments at x = 0 and 1, in μB", "nearest_atoms": ["Y1 | -0.74 -0.05 0.22 | 0.10 0.06 0.06 | 0.00 0.39", "Al1 | 1.54 -1.40 -1.06 | -0.07 0.00 0.00 | 0.00 0.13", "Al2 | 1.52 1.27 -1.51 | -0.01 -0.04 0.04 | 0.00 0.01", "Al3 | 1.57 1.36 1.16 | -0.03 -0.01 0.01 | 0.00 0.17", "O1 | -1.78 -1.79 -0.25 | 0.05 0.01 -0.03 | 0.00 0.02", "O2 | -1.98 1.55 -0.25 | 0.00 0.00 -0.01 | 0.00 0.01", "O3 | -0.09 1.24 1.99 | -0.01 0.04 0.10 | 0.00 0.04", "O4 | -0.17 -1.39 1.99 | 0.01 -0.01 0.02 | 0.00 0.00", "O5 | 0.73 2.55 -0.20 | -0.01 0.08 -0.01 | 0.00 0.04", "O6 | -0.02 -1.41 -2.32 | -0.01 -0.09 -0.15 | 0.00 0.04", "O7 | 0.53 -2.79 -0.21 | 0.00 -0.08 -0.02 | 0.00 0.03", "O8 | -2.55 -0.17 -2.33 | 0.00 -0.01 -0.02 | 0.00 0.00", "Al4 | 1.49 -1.42 -3.71 | -0.02 -0.01 0.00 | 0.00 0.00"]}, "curves_in_HSE06": {"columns": "x | Q in u½Å | the cell's energy in eV above its own minimum, of Y_Al–v_O(0) | of Y_Al–v_O(-1). Brackets mark a point that the curve leaves out, as one charge's electrons are changing their state there or before it, and a dash one that wasn't obtained.", "points": ["-1.74 | -3.25 | 2.601 | –", "-1.28 | -2.38 | 1.401 | –", "-0.84 | -1.56 | 0.602 | (2.271)", "-0.41 | -0.76 | 0.141 | (1.619)", "0.00 | 0.00 | 0.000 | 0.871", "0.25 | 0.47 | 0.053 | 0.497", "0.50 | 0.93 | 0.213 | 0.223", "0.75 | 1.40 | 0.479 | 0.056", "1.00 | 1.86 | 0.852 | 0.000", "1.40 | 2.60 | 1.660 | 0.143", "1.81 | 3.38 | 2.789 | 0.603", "2.23 | 4.16 | 4.234 | 1.402", "2.67 | 4.98 | 6.064 | 2.602"]}, "host_crystal": {"primitive_cell_Å": ["-4.7596 0.0000 0.0000", "2.3798 -4.1219 0.0000", "-2.3798 1.3740 4.3321"], "supercell_matrix": [[-2, -3, -1], [0, 2, -1], [3, 0, -1]], "nearest_image_Å": 12.7, "means_over_directions_in_r²SCAN": {"optical_permittivity": 3.1, "static_permittivity": 10.1, "mean_longitudinal_optical_phonon_meV": 108}, "masses_of_one_band_and_valley_in_HSE06": {"electron": {"density_of_states": 0.38, "harmonic_mean": 0.38}, "hole": {"density_of_states": 2.1, "harmonic_mean": 0.9}}}, "run_times": ["HSE06 relaxation and search for lower electronic states in our DFT code, 3 runs (189 atoms): 17 to 23 s each on one H100.", "HSE06 in our DFT code: both charges' relaxations, the points of both curves, and the searches for lower electronic states (189 atoms): 133 s on one H100.", "HSE06 relaxation of the perfect supercell, and band edges in the primitive cell, in our DFT code (190 atoms): 22 s on one H200.", "HSE06 electron–phonon couplings with the band edges in our DFT code (189 atoms): 104 s on one H100.", "DD-r²SCAN in our DFT code: both charges' relaxations, the points of both curves, and the searches for lower electronic states (189 atoms): 210 s on one H100.", "DD-r²SCAN relaxation of the perfect supercell, and band edges in the primitive cell, in our DFT code (190 atoms): 14 s on one H200.", "HISS in our DFT code: both charges' relaxations, the points of both curves, and the searches for lower electronic states (189 atoms): 184 s on one H100.", "HISS relaxation of the perfect supercell, and band edges in the primitive cell, in our DFT code (190 atoms): 28 s on one H200.", "r²SCAN in our DFT code: both charges' relaxations, the points of both curves, and the searches for lower electronic states (189 atoms): 704 s on 32 vCPUs (AMD EPYC 9755).", "r²SCAN relaxation of the perfect supercell, and band edges in the primitive cell, in our DFT code (190 atoms): 12 s on 32 vCPUs (AMD EPYC)."]}